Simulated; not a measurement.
{"formula": "FeTiO3", "space_group": "R-3", "property": "relaxed structure and ground state", "method": {"name": "LDA", "program": "dft", "in_general": "The crystal is relaxed with density functional theory in a plane-wave PAW code, using LDA, the local density approximation, with spin. DFT starts from a learned potential's guess (PET-MAD or PET-OMat) where that lies near the starting structure, and from the starting structure too where the guess goes far. A few collinear magnetic orders are tried wherever a moment survives, and the relaxation keeps the starting symmetry unless such an order lowers it. All this is at 0 K, for perfectly ordered crystals, without zero-point energy, spin–orbit coupling, a Hubbard U or long-range dispersion forces.", "caveats": ["The ground state's runs didn't search the filling of the open d or f shell, so a state of lower energy, perhaps with a gap, may have been missed.", "Its PAW files were made for PBE, and in tests two programs' LDA formation energies typically differed by 0.01 eV per atom, and by 0.02 in oxides."]}, "caution": "Some of these results are doubtful; see the notes after them.", "structure": {"cell": {"a": 4.966, "c": 13.698}, "sites": [["Fe", "6c", 0, 0, 0.149], ["Ti", "6c", 0, 0, 0.3515], ["O", "18f", 0.0181, 0.3629, 0.9194]], "relaxed_in": "LDA", "starting_structure": "a measured one from the Crystallography Open Database", "before_relaxation": {"space_group": "R-3", "cell": {"a": 5.088, "c": 14.091}, "sites": [["Fe", "6c", 0, 0, 0.1446], ["Ti", "6c", 0, 0, 0.3536], ["O", "18f", 0.0162, 0.373, 0.9217]]}}, "values": {"volume_Å3_per_atom": 9.75, "density_g_per_cm3": 5.17, "formation_energy_eV_per_atom": -2.46, "band_gap_eV": 0.0, "magnetic_order": "ferromagnetic", "net_spin_moment_μB_per_formula_unit": 4.0, "largest_atomic_spin_moment_μB": 3.24}, "measured": ["Measured at an unlisted temperature: a = 5.088 Å and c = 14.091 Å (Yamanaka et al., Physics and Chemistry of Minerals, 2007; COD 9010912). The relaxed volume is 7.4% smaller. In the measured cell, the relaxed fractional coordinates put every atom within 0.07 Å of its measured place."], "notes_on_the_results": {"notes": ["Relaxed FeTiO₃: space group R-3, 10 atoms in the primitive cell, 9.75 Å³ per atom, 5.17 g/cm³", "Neighbours: Fe has 6 O (3 at 1.99 and 3 at 2.09 Å) [FeO₆ octahedron, angles 79 to 100°]. Ti has 6 O (3 at 1.88 and 3 at 2.05 Å) [TiO₆ octahedron, angles 81 to 101°]. O has 2 Ti at 1.88 and 2.05 Å and 2 Fe at 1.99 and 2.09 Å. The shortest Fe–Ti distance is 2.77 Å, Fe–Fe 2.91 Å and Ti–Ti 2.91 Å.", "Formation energy: −2.460 eV per atom, from hcp Fe (space group P6_3/mmc; LDA puts this form 160 meV per atom lower than bcc Fe), ω-Ti (space group P6/mmm; LDA puts this form 24 meV per atom lower than hcp Ti) and O₂ molecules.", "Magnetism: ferromagnetic, with a net moment of 4.00 μB per formula unit (μ₀M = 0.956 T). The moments within atomic spheres, whose radii are about 0.4 of each atom's shortest bond and so grow with it, are Fe 3.24, Ti 0.05, O 0.11 μB.", "This is the lowest state found from 14 collinear starts. On the structure relaxed from parallel spins, rougher runs with fewer k-points give the states these energies in meV per Fe, by the share of Fe–Fe pairs that are opposed: parallel, 0; none at 2.91 Å and half at 4.08 Å, +13.5; none at 2.91 Å and all at 4.08 Å, +32; 1/3 at 2.91 Å and all at 4.08 Å, +69; all at 2.91 Å and all at 4.08 Å, +239. With each relaxed and with the full k-points, the best other state lies 12.3 meV per Fe higher. The best other state turns over less often than the simplest orders do, as with two layers up and two down, or unevenly, as with one spin in four. None of those simplest orders was found below the state without moments, which lies at +223 meV per Fe with the full k-points. The list leaves out further states, from +70 up.", "The Fe ions lie on a symmetry axis with their d level partly filled. Uniform strains that split it led to no clearly lower state, but no run started from a Jahn–Teller distortion that alternates from ion to ion. So LDA could have missed a gap that needs such a distortion, or an order of the orbitals or charges.", "Band gap (LDA): none, so it is a metal. The density of states at the Fermi level, averaged over about 0.1 eV, is 0.40 per eV per atom. Its spin polarisation is 100%, in favour of the minority spin. It is a half-metal: the majority spin has a gap of 1.46 eV, with the Fermi level 0.54 eV above the gap's lower edge."]}, "run_times": {"this_calculation": ["LDA single point, 13 runs: from 4 s (10 atoms, 98 k-points, spin-polarised) to 18 s (10 atoms, 5×5×5 k-mesh, spin-polarised, light settings) on 4 vCPUs (AMD EPYC), summing to 1.9 min.", "LDA single point, 7 runs (spin-polarised): from 5 s (20 atoms, 108 k-points, light settings) to 49 s (40 atoms, 242 k-points) on 16 vCPUs, summing to 95 s.", "LDA relaxation, 4 runs: from 3 s (10 atoms, 432 k-points, 2 steps) to 2.1 min (40 atoms, 121 k-points, spin-polarised, 5 steps) on 16 vCPUs (AMD EPYC), summing to 3.6 min.", "LDA single point with band energies, 3 runs (10 atoms, 10×10×10 k-mesh, spin-polarised): from 10 s (bands at 45 k-points) to 20 s (bands at 391 k-points) on 16 vCPUs (AMD EPYC), summing to 42 s.", "Together these used 1.7 vCPU-hours."]}}